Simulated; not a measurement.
{"formula": "CuSn(NH3)2(OH)6", "space_group": "P-1", "property": "band gap and magnetic moments under pressure", "method": {"name": "r²SCAN+rVV10, from cells of slightly less and more volume with the shape and atoms relaxed, at 0 K", "program": "dft", "known_error": "In our tests of r²SCAN on nine mostly stiff crystals without moments, the gap's dE/d ln V was on average 1.0 eV from the measured one and its dE/dP 7 meV per GPa, though a soft crystal's error per GPa can be many times that, and those tests say nothing of a magnet's slopes."}, "notes": ["Its molecules, chains or layers are only weakly bound to one another, so the modulus, and any slope per GPa, is rough.", "The slopes leave out spin–orbit coupling, which can change them.", "The remaining notes are on the crystal's structure and ground state.", "r²SCAN binds monovalent Cu in oxides too weakly against divalent Cu and the metal, by about 0.1 eV for each Cu atom in our test against measurement. So it makes Cu₂O unstable against CuO and Cu, though the real one is stable.", "Without a U, the gap in r²SCAN+rVV10 of a compound with moments on an open d shell can be several times too narrow.", "r²SCAN+rVV10 can choose the wrong magnetic order, or give one to a crystal that really has none."], "caution": "Some of these results are doubtful; see the notes after them.", "structure": {"cell": {"a": 4.8, "b": 5.536, "c": 6.584, "alpha": 107.72, "beta": 91.88, "gamma": 93.11}, "sites": [["N", "2i", 0.2541, 0.3101, 0.0541], ["H", "2i", 0.1811, 0.4747, 0.1482], ["H", "2i", 0.2313, 0.6516, 0.6261], ["H", "2i", 0.2873, 0.337, 0.9088], ["H", "2i", 0.3968, 0.9789, 0.2492], ["H", "2i", 0.4255, 0.2945, 0.548], ["H", "2i", 0.4429, 0.2932, 0.1218], ["Cu", "1a", 0, 0, 0], ["Sn", "1b", 0, 0, 0.5], ["O", "2i", 0.2108, 0.8888, 0.2161], ["O", "2i", 0.2466, 0.331, 0.6135], ["O", "2i", 0.283, 0.8329, 0.6477]], "relaxed_in": "r²SCAN+rVV10", "starting_structure": "a measured one from the Crystallography Open Database"}, "values": {"gap_slope_with_pressure_meV_per_GPa": 0.6, "gap_slope_with_log_volume_eV": -0.02, "least_direct_gap_slope_with_log_volume_eV": -0.28, "log_moment_slope_with_log_volume": 0.1, "hydrostatic_bulk_modulus_GPa": 40.8}, "ground_state": {"method": "r²SCAN+rVV10", "program": "dft", "energy_above_hull_meV_per_atom": 17, "band_gap_eV": 1.99, "band_gap_with_spin_orbit_eV": 1.99, "magnetic_order": "antiferromagnetic"}, "notes_on_the_results": {"notes": ["With 2% less and more volume (steps of 0.02 in ln V), and the shape and atoms relaxed, in the same magnetic order, the pressure changes by +0.87 and −0.76 GPa, which is a bulk modulus of 40.8 GPa. Each 1% of volume changes a by 0.40%, b by 0.18% and c by 0.35%, and the angles too.", "The r²SCAN+rVV10 gap changes by +1 meV when squeezed and by 0 meV when stretched, so dE/d ln V is −0.02 eV and dE/dP is 0.6 meV per GPa.", "The least direct gap changes by +5 meV when squeezed and by −6 meV when stretched, so its dE/d ln V is −0.28 eV and its dE/dP is 6.9 meV per GPa.", "The integral of the spin density's size, which is 0.05 μB per atom, changes by −0.20% when squeezed and by +0.21% when stretched, so d ln m/d ln V is 0.10.", "A slope of under 1 eV in the volume is within the method's error, so even its sign is unsure."]}, "run_times": {"this_property": ["r²SCAN+rVV10 relaxation in a fixed cell, 11 runs (44 atoms, 120 k-points, spin-polarised): from 28 s (2 steps) to 60 s (6 steps) on 16 vCPUs (AMD EPYC), summing to 8.6 min.", "r²SCAN+rVV10 single point with band energies, 3 runs (44 atoms, 120 k-points, bands at 37 k-points, spin-polarised): 25 to 28 s each on 16 vCPUs (AMD EPYC), summing to 80 s.", "Together these used 2.6 vCPU-hours."]}}